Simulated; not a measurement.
{"formula": "Tl5AsBr8", "space_group": "F-43m", "property": "effective masses", "method": {"name": "r²SCAN+rVV10 without spin–orbit coupling or phonons, as the bare bands' conductivity masses, averaged over each edge's carriers at 300 K", "program": "The DFT code and BoltzTraP2 26.3.1"}, "notes": ["The distance to the next band is the least at one k-point, among the states within 0.1 eV of the edge.", "Spin–orbit coupling on its heavy atoms can change the masses markedly.", "The remaining notes are on the crystal's structure and ground state.", "Without spin–orbit coupling, the gap in r²SCAN+rVV10 of a halide of Tl or Pb is typically about 10% too narrow."], "caution": "Some of these results are doubtful; see the notes after them.", "structure": {"cell": {"a": 13.106}, "sites": [["Tl", "4a", 0, 0, 0], ["Tl", "16e", 0.6243, 0.6243, 0.6243], ["As", "4c", 0.25, 0.25, 0.25], ["Br", "16e", 0.3608, 0.3608, 0.3608], ["Br", "16e", 0.8609, 0.8609, 0.8609]], "relaxed_in": "r²SCAN+rVV10", "starting_structure": "a calculated one from the Alexandria database"}, "values": {"electron_mass_mₑ": 4.6, "electron_density_of_states_mass_mₑ": 6.6, "effective_density_of_conduction_states_at_300_K_per_cm3": 4.3e+20, "conduction_bottom_at": "X", "distance_to_the_next_conduction_band_eV": 0.03, "hole_mass_mₑ": 1.3, "hole_density_of_states_mass_mₑ": 1.2, "effective_density_of_valence_states_at_300_K_per_cm3": 3.3e+19, "valence_top_at": "Γ", "distance_to_the_next_valence_band_eV": 0.63}, "ground_state": {"method": "r²SCAN+rVV10", "program": "dft", "energy_above_hull_meV_per_atom": 130, "magnetic_order": "none"}, "notes_on_the_results": {"on_the_method": {"known_error": "We have no test on bands as narrow as its electrons', whose masses depend strongly on the functional, and whose real carriers often hop as small polarons, while in our tests the holes' masses of nine semiconductors were 13% off HSE06's."}}, "run_times": {"this_property": ["r²SCAN+rVV10 single point with band energies (14 atoms, 16 k-points, bands at 10 k-points): 18 s on 4 vCPUs (Intel Xeon).", "r²SCAN+rVV10 single point with band energies, 4 runs (14 atoms, 16 k-points): from 11 s (bands at 20 k-points) to 69 s (bands at 320 k-points) on 16 vCPUs, summing to 2.6 min.", "BoltzTraP2, band interpolation and Boltzmann transport (14 atoms, 5 bands, 67 irreducible k-points): 3 s on 4 vCPUs (Intel Xeon).", "Together these used 44 vCPU-minutes."]}}